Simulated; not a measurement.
{"formula": "Hf2Rh2In", "space_group": "P4/mbm", "property": "relaxed structure and formation energy", "method": {"name": "r²SCAN", "program": "dft", "known_error": "On alloys and other crystals with few anions or none in our tests, it missed measured formation enthalpies by 0.05 eV per atom and volumes by 1.5% on average. Its competing phases and elements may have used any of our builds. Put on one zero, their energies agreed within 0.13 meV per atom in nine of ten, but about one magnetic run in fifty ended in another state."}, "notes": ["A learned potential took the relaxation's first steps, and DFT finished it. No distortion of lower symmetry was looked for, except any that an order of spins or orbitals brings, so the crystal may be unstable against one.", "The values with spin–orbit coupling rest on a further run, with no atom moved. All the others leave it out.", "The hull is built from a list of measured and predicted phases of these elements, in the same method. Most of those were relaxed by a learned potential and then loosely by DFT, which in a few left the potential's cell as it was.", "In our tests the cohesive energies of 22 transition metals missed by 0.4 eV per atom on average, and a compound carries its elements' errors in proportion.", "The states at the Fermi level are averaged over about 0.1 eV.", "The formation energy is relative to hcp Hf, fcc Rh and tetragonal In.", "Our list of phases has no other structure of this formula, so none was compared."], "values": {"formation_energy_eV_per_atom": -0.783, "energy_above_hull_meV_per_atom": 27, "cohesive_energy_eV_per_atom": 5.98, "band_gap_eV": 0.0, "states_at_fermi_level_per_eV_per_atom": 0.56, "unenhanced_sommerfeld_coefficient_mJ_per_K2_per_mol_of_atoms": 1.31, "density_g_per_cm3": 12.27, "volume_Å3_per_atom": 18.34, "magnetic_order": "none", "formation_energy_with_spin_orbit_eV_per_atom": -0.786, "band_gap_with_spin_orbit_eV": 0.0, "states_at_fermi_level_with_spin_orbit_per_eV_per_atom": 0.57, "dimensions_of_bonding": 3, "is_polar": false, "nearest_neighbours_Å": {"Hf–Rh": 2.71, "Rh–In": 2.95}, "neighbours": {"Hf": "6 Rh (2 at 2.71 and 4 at 2.76 Å), 3 Hf (2 at 3.20 and 1 at 3.49 Å) and 4 In at 3.25 Å", "Rh": "6 Hf (2 at 2.71 and 4 at 2.76 Å), 3 Rh (1 at 2.85 and 2 at 3.20 Å) and 2 In at 2.95 Å", "In": "4 Rh at 2.95 Å, 2 In at 3.20 Å and 8 Hf at 3.25 Å"}, "lowest_mixture_of_other_formulas": [{"formula": "HfRh", "space_group": "Cmcm", "share_of_atoms": 0.4, "formation_energy_eV_per_atom": -0.946, "structure_is_by_analogy": true}, {"formula": "Hf3Rh2In3", "space_group": "P-62m", "share_of_atoms": 0.32, "formation_energy_eV_per_atom": -0.642, "structure_is_by_analogy": true}, {"formula": "Hf2Rh3In2", "space_group": "R-3m", "share_of_atoms": 0.28, "formation_energy_eV_per_atom": -0.807, "structure_is_from": "Alexandria"}], "energy_above_that_mixture_meV_per_atom": 27}, "structure": {"cell": {"a": 7.569, "c": 3.201}, "sites": [["Hf", "4g", 0.163, 0.663, 0], ["Rh", "4h", 0.367, 0.867, 0.5], ["In", "2b", 0, 0, 0.5]], "relaxed_in": "r²SCAN", "before_relaxation": {"source": "a calculated one from the Open Quantum Materials Database", "space_group": "P4/mbm", "cell": {"a": 7.6, "c": 3.22}, "sites": [["Hf", "4g", 0.163, 0.663, 0], ["Rh", "4h", 0.3671, 0.8671, 0.5], ["In", "2b", 0, 0, 0.5]]}}, "notes_on_the_results": {"notes": ["No lower state came from starting with parallel or opposed spins."]}, "run_times": {"relaxation_and_ground_state": ["The learned potential PET-MAD, first guess at the structure, which DFT may not use (10 atoms): 9 s on 4 vCPUs (AMD EPYC).", "r²SCAN single point, 8 runs (10 atoms): from 10 s (192 k-points, light settings) to 42 s (192 k-points, spin-polarised, light settings) on 4 vCPUs, summing to 2.9 min.", "r²SCAN single point, 3 runs (20 atoms, 96 k-points, spin-polarised, light settings): 14 to 17 s each on 16 vCPUs (AMD EPYC), summing to 46 s.", "r²SCAN relaxation, 2 runs (10 atoms, 5 steps): 9 s (216 k-points) and 13 s (500 k-points) on 16 vCPUs (AMD EPYC).", "r²SCAN single point with band energies (10 atoms, 252 k-points, bands at 140 k-points): 10 s on 16 vCPUs (AMD EPYC).", "r²SCAN single point with density of states (10 atoms, 108 k-points, 864-point k-mesh for the density of states): 21 s on 4 vCPUs (AMD EPYC).", "r²SCAN+SOC single point with density of states (10 atoms, 108 k-points, 864-point k-mesh for the density of states): 28 s on 16 vCPUs (AMD EPYC).", "Together these used 42 vCPU-minutes."]}}